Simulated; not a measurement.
{"formula": "C4H5F2NO2", "space_group": "P2_1/c", "property": "Bader charges", "method": {"name": "r²SCAN+rVV10, with Bader's analysis of the density", "program": "our DFT code", "known_error": "In our tests on over 100 crystals, our DFT code's and VASP's mean charges of an element differed by 0.01 e in the median, and by about 0.3 e at most, in perchlorates, where our DFT code's match a calculation with all the electrons."}, "notes": ["Sites are numbered by element in the order of the structure's list, and are given only where an element's atoms differ by 0.05 e or more.", "A Bader charge is not an oxidation state: in a salt it's usually smaller, and in an alloy it also counts how the atoms share the space.", "Our own script averages the atoms' charges, and gives any maximum of the density on a bond between two like atoms of a non-metal or metalloid to those atoms.", "The remaining notes are on the crystal's structure and ground state.", "In a crystal of molecules, the gap in r²SCAN+rVV10 was typically 35 to 45% narrower than by G₀W₀ in our tests."], "values": {"mean_charges_e": {"C": 1.04, "H": 0.18, "O": -1.21, "N": -1.31, "F": -0.67}, "charges_of_unlike_sites_e": {"C1": 2.16, "C2": 0.38, "C3": 0.45, "C4": 1.16, "H1": 0.51, "H2": 0.07, "H3": 0.12, "H4": 0.11, "H5": 0.1, "O1": -1.27, "O2": -1.15}, "mean_basin_volumes_Å3": {"C": 5.8, "H": 4.9, "O": 14.7, "N": 13.9, "F": 14.9}}, "structure": {"cell": {"a": 9.076, "b": 5.117, "c": 10.502, "beta": 94.87}, "sites": [["C", "4e", 0.1296, 0.1715, 0.1457], ["C", "4e", 0.2329, -0.0179, 0.5117], ["C", "4e", 0.2765, 0.5128, 0.2492], ["C", "4e", 0.3443, 0.5546, 0.1248], ["H", "4e", 0.0765, 0.2159, 0.9584], ["H", "4e", 0.1677, 0.6973, 0.9997], ["H", "4e", 0.19, 0.6582, 0.2588], ["H", "4e", 0.29, 0.0157, 0.4262], ["H", "4e", 0.3608, 0.5202, 0.3292], ["O", "4e", 0.0521, 0.5226, 0.6581], ["O", "4e", 0.2137, 0.2444, 0.7495], ["N", "4e", 0.1387, 0.2039, 0.5342], ["F", "4e", 0.4026, 0.6998, 0.6214], ["F", "4e", 0.4595, 0.1177, 0.6178]], "relaxed_in": "r²SCAN+rVV10", "starting_structure": "a measured one from the Crystallography Open Database"}, "ground_state": {"method": "r²SCAN+rVV10", "program": "our DFT code", "energy_above_hull_meV_per_atom": 249, "magnetic_order": "none"}, "notes_on_the_results": {"notes": ["The remaining notes are on the crystal's structure and ground state.", "Its volume ends 9% smaller than in the measured structure from which it began. The calculation leaves out thermal and zero-point expansion."]}, "run_times": {"this_property": ["Our DFT code, r²SCAN+rVV10 single point with Bader charges (56 atoms, 80 k-points): 30 s on 16 vCPUs (AMD EPYC)."]}}